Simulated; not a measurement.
{"formula": "K2ZrGe2O7", "space_group": "C2/c", "property": "point defect", "of": {"defect": "interstitial H"}, "method": {"name": "HSE06 supercell at one k-point, with the atoms held where r²SCAN left them after a search in PBEsol, and corrected for its size", "program": "VASP 6.6.1, with our DFT code for the band gap and the permittivities, and pydefect 0.10.1 for the correction", "known_error": "Hydrogen's levels were 0.09 eV from measured ones on average in eight semiconductors, though in wide gaps it came out deep where a shallow state is also seen."}, "notes": ["Charges from +1 to −1 were calculated, in a supercell of 72 atoms whose images lie 9.7 Å apart. There, at one mean-value k-point, away from Γ, VASP relaxed eleven defect structures with PBEsol, and then, with r²SCAN, the best at each charge that the defect held. A relaxation stops, often at its first step in the second functional, once it is predicted to gain under 4 meV more in the first or 8 meV in the second, and that gain is counted. One that runs out of steps may have up to 50 meV left. The size correction (after Kumagai and Oba) uses a static permittivity of 10.4 to 13.9 by axis.", "Only its likeliest places were calculated, so a lower one may have been missed. Only the nearest neighbours are listed, so longer bonds may be left out.", "The remaining notes are on the crystal's structure and ground state.", "The gap in r²SCAN is typically 20 to 30% too narrow, by our tests."], "caution": "Some of these results are doubtful; see the notes after them.", "structure": {"cell": {"a": 9.992, "b": 5.56, "c": 12.964, "beta": 105.21}, "sites": [["K", "8f", 0.1502, 0.2088, 0.6795], ["Zr", "4c", 0.25, 0.25, 0], ["Ge", "8f", 0.0363, 0.2811, 0.3781], ["O", "4e", 0, 0.1391, 0.25], ["O", "8f", 0.1221, 0.4488, 0.8716], ["O", "8f", 0.1268, 0.3404, 0.1022], ["O", "8f", 0.1319, 0.0599, 0.4587]], "relaxed_in": "r²SCAN", "starting_structure": "a measured one from the Crystallography Open Database"}, "values": {"host_band_gap_eV": 5.94, "stable_charges": [1, -1], "transition_levels": [{"charges": "+1/-1", "above_valence_band_eV": 4.44, "below_conduction_band_eV": 1.5}]}, "ground_state": {"method": "r²SCAN", "program": "our DFT code", "energy_above_hull_meV_per_atom": 0, "magnetic_order": "none"}, "notes_on_the_results": {"notes": ["VASP then ran HSE06 on three of the defect's structures and on the perfect cell, with the atoms held. Those are the states that were stable in r²SCAN or might become so, and the hybrid hasn't tested any other charge. The valence-band top is the perfect cell's highest level, moved by r²SCAN's step from its k-point to the true top, and the gap of 5.9 eV is HSE06's by our DFT code.", "As the Fermi level rises through the gap, the defect's charge goes from +1 to −1. (+1/−1) lies 4.44 eV above the valence-band top and 1.50 eV below the conduction-band bottom. It takes more than one electron at once (negative U), and there the charge 0 lies 0.76 eV higher.", "Counting from the valence-band top, the study from r²SCAN's energies, in the same gap, has (+1/−1) at 4.31 eV.", "At a charge of +1, it has 1 O at 1.09 Å. At a charge of −1, it has 1 Ge at 1.54 Å and 1 K at 2.38 Å.", "HSE06 often makes so wide a gap too narrow, by a few tenths of an eV or, in the widest, by over 2 eV, so levels may lie further from one edge or both than is given, and one just inside the true gap may be missed."]}, "run_times": {"this_property": ["Our DFT code, r²SCAN single point (24 atoms, 32 k-points): 12 s on 4 vCPUs (AMD EPYC).", "Our DFT code, HSE06 single point with band energies (24 atoms, 15 k-points, bands at 2 k-points): 73 s on 16 vCPUs (Intel Xeon).", "Our DFT code, r²SCAN single point with band energies (24 atoms, 54 k-points, bands at 4 k-points): 30 s on 4 vCPUs (Intel Xeon).", "Our DFT code, r²SCAN DFPT Γ-point phonons, permittivity and Born charges with their ground state (24 atoms, 32 k-points, further k-points of its own for the field's response): 41 s on 16 vCPUs (AMD EPYC).", "pydefect, finite-size charge corrections, 13 runs: 2 to 4 s each on 4 vCPUs, summing to 31 s.", "Its runs, timed or not, include those on the perfect crystal, and the semilocal search for the defect's structures."]}}